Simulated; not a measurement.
{"formula": "CuAl2", "space_group": "I4_1/amd", "property": "orbital make-up of the electronic states", "method": {"name": "r²SCAN, with Löwdin's projections of the states", "program": "our DFT code", "known_error": "In our tests on 61 crystals, our DFT code and VASP agreed within 0.05 eV on a centre and 1 point on a share nine times in ten, but another choice of orbitals often changes a share by 10 to 60% of itself, and typically moves a centre by 0.1 eV, or by 0.3 for an early metal's d and 0.7 for a metal's p."}, "notes": ["Our DFT code projects the states on free atoms' orbitals, made orthogonal by Löwdin's method, and our own script averages over energy, so counts and shares are approximate.", "A shell's centre is the mean energy of the middle 80% of its filled states, over all its element's atoms, and its marks are the means around their 10% and 90% points. Its count includes its share of the bonds, so a formally empty shell has one too.", "Energies are from the Fermi level, and states are counted down to −12 eV, or −17 for Al 3p. A shell may have gaps between its marks, so its centre is a mean and needn't be a level. Weight in a distant band can pull a mark far out, and the centre too.", "Densities of states are of both spins, and are converged to about 5%, except beside narrow peaks and in dips. Those at the Fermi level are averaged over about 0.1 eV, so beside a steep edge they take in its tail.", "The rest of the states lies in shells that aren't named, such as most elements' outer s, or in no orbital, as between the atoms. Most metals' empty p shells aren't projected on, so their neighbours' counts and shares take in part of that weight."], "values": {"filled_shells": {"Cu 3d": {"electrons_per_atom": 9.7, "centre_eV": -4.11, "lower_mark_eV": -5.2, "upper_mark_eV": -3.0}, "Al 3p": {"electrons_per_atom": 2.3, "centre_eV": -4.07, "lower_mark_eV": -8.4, "upper_mark_eV": -0.8}}, "states_at_the_fermi_level_per_eV_per_atom": 0.3, "mean_states_per_eV_per_atom_in_ranges_from_the_fermi_level": {"−1.5 to 0 eV": 0.33, "−0.3 to 0 eV": 0.32, "0 to 0.3 eV": 0.3, "0 to 1.5 eV": 0.26}, "shares_at_the_fermi_level_percent": {"Al 3p": 57, "Cu 3d": 9, "the rest": 34}, "states_at_the_fermi_level_per_eV_per_atom_of_its_element": {"Cu 3d": 0.084, "Al 3p": 0.26}}, "structure": {"origin_choice": 2, "cell": {"a": 2.786, "c": 22.882}, "sites": [["Cu", "4a", 0, 0.75, 0.125], ["Al", "8e", 0, 0.25, 0.3025]], "relaxed_in": "r²SCAN", "starting_structure": "a calculated one from the Alexandria database"}, "ground_state": {"method": "r²SCAN", "program": "our DFT code", "energy_above_hull_meV_per_atom": 120, "magnetic_order": "none"}, "notes_on_the_results": {"notes": ["Within 1.5 eV of the Fermi level the density of states, per eV and atom and averaged over about 0.1 eV, is highest (0.37) at −0.60 eV. Within 1.5 eV of the Fermi level it is lowest (0.22) at +1.15 eV.", "The remaining notes are on the crystal's structure and ground state.", "The crystal lies 120 meV per atom above another structure of this formula, one from the Materials Project in space group Fm-3m."]}, "run_times": {"this_property": ["Our DFT code, r²SCAN single point with density of states (6 atoms, 13×13×13 k-mesh, 24×24×24 k-mesh for the density of states): 19 s on 16 vCPUs (AMD EPYC)."]}}